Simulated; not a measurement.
{"formula": "Ti2Pd2AlSb", "space_group": "I-42d", "property": "point defect", "of": {"defect": "Ti vacancy"}, "method": {"name": "HSE06 supercell at one k-point, with the atoms held where r²SCAN left them after a search in PBEsol, and corrected for its size", "program": "VASP 6.6.1, with our DFT code for the band gap and the permittivities, and pydefect 0.10.1 for the correction"}, "notes": ["Charges from +4 to −4 were calculated, in a supercell of 60 atoms whose images lie 11.4 Å apart. There, at one mean-value k-point, away from Γ, VASP relaxed 24 defect structures with PBEsol, and then, with r²SCAN, the best at each charge that the defect held. A relaxation stops, often at its first step in the second functional, once it is predicted to gain under 4 meV more in the first or 8 meV in the second, and that gain is counted. One that runs out of steps may have up to 50 meV left. The size correction (after Kumagai and Oba) uses a static permittivity of 27 to 28 by axis.", "Each charge's spin was chosen at a k-point that splits degenerate levels, and in PBEsol unless another came close there, so a higher one may be the true one.", "The remaining notes are on the crystal's structure and ground state.", "In an intermetallic compound, boride, carbide or silicide of a transition metal, the gap in r²SCAN can be too wide as well as too narrow."], "caution": "Some of these results are doubtful; see the notes after them.", "structure": {"cell": {"a": 6.075, "c": 12.145}, "sites": [["Ti", "8c", 0, 0, 0.2448], ["Pd", "8d", 0.2383, 0.25, 0.125], ["Al", "4a", 0, 0, 0], ["Sb", "4b", 0, 0, 0.5]], "relaxed_in": "r²SCAN", "starting_structure": "a calculated one from the Open Quantum Materials Database"}, "values": {"host_band_gap_eV": 0.86, "stable_charges": null, "transition_levels": [{"charges": "+1/-1", "above_valence_band_eV": null, "below_conduction_band_eV": null}, {"charges": "-1/-3", "above_valence_band_eV": null, "below_conduction_band_eV": null}, {"charges": "-3/-4", "above_valence_band_eV": 0.71, "below_conduction_band_eV": 0.16}]}, "ground_state": {"method": "r²SCAN", "program": "our DFT code", "energy_above_hull_meV_per_atom": 59, "magnetic_order": "none"}, "notes_on_the_results": {"notes": ["VASP then ran HSE06 on nine of the defect's structures and on the perfect cell, with the atoms held. Those are the states that were stable in r²SCAN or might become so, and the hybrid hasn't tested any other charge. The valence-band top is the perfect cell's highest level, moved by r²SCAN's step from its k-point to the true top, and the gap of 0.9 eV is HSE06's by our DFT code. These values leave out spin–orbit coupling, which narrows the ground state's gap by 0.03 eV.", "At a charge of 0 and −2 it was run only without spin, between two states that have spin. So a lower state there may have been missed, and the level that skips it isn't settled.", "A charge of +2 or +3 isn't counted, since its last carriers may belong to the host, and stay near the defect only in so small a cell. But it may be a real state of the defect.", "A carrier is widely spread in the hybrid. In so small a cell its exchange with itself and the size correction then make its level too deep, so that isn't settled.", "As the Fermi level rises through the gap, the defect's charge seems to go from +3 to +2, then +1, then −1, then −3, then −4. (+3/+2) isn't settled, and came out 0.08 eV above the valence-band top and 0.79 eV below the conduction-band bottom. (+2/+1) isn't settled, and came out 0.23 eV above the valence-band top and 0.63 eV below the conduction-band bottom. (+1/−1) isn't settled, and came out 0.35 eV above the valence-band top and 0.52 eV below the conduction-band bottom. It takes more than one electron at once, but there the charge 0 lies 0.04 eV higher, so near that a negative U isn't shown. (−1/−3) isn't settled, and came out 0.60 eV above the valence-band top and 0.26 eV below the conduction-band bottom. It takes more than one electron at once, but there the charge −2 lies 0.08 eV higher, so near that a negative U isn't shown. (−3/−4) lies 0.71 eV above the valence-band top and 0.16 eV below the conduction-band bottom.", "Counting from the valence-band top, the study from r²SCAN's energies, in the same gap, has (+2/+1) at 0.17 eV; (+1/0) at 0.22 eV; (0/−1) at 0.40 eV; (−1/−2) at 0.55 eV; (−2/−3) at 0.60 eV; (−3/−4) at 0.75 eV. Not all of that study's levels are settled.", "At a charge of −1, with one unpaired electron and 45% of the atoms' spin on four Ti, its 4 nearest Pd (at first 2.55 to 2.71 Å away) move about 0.05 Å outwards, its 3 nearest Al (at first 2.97 to 3.04 Å away) move by under 0.05 Å on average, and its 3 nearest Sb (at first 3.04 to 3.10 Å away) move about 0.05 Å inwards. At a charge of +1, with one unpaired electron, its 4 nearest Pd (at first 2.55 to 2.71 Å away) move about 0.05 Å inwards, its 3 nearest Al (at first 2.97 to 3.04 Å away) move about 0.1 Å outwards, and its 3 nearest Sb (at first 3.04 to 3.10 Å away) move by under 0.05 Å on average. At a charge of +2, with two unpaired electrons and 63% of the atoms' spin on six Ti, its 4 nearest Pd (at first 2.55 to 2.71 Å away) move about 0.05 Å inwards, its 3 nearest Al (at first 2.97 to 3.04 Å away) move about 0.05 Å outwards, and its 3 nearest Sb (at first 3.04 to 3.10 Å away) move by under 0.05 Å on average. At a charge of −3, with one unpaired electron and 40% of the atoms' spin on three Ti, its 4 nearest Pd (at first 2.55 to 2.71 Å away) move about 0.1 Å outwards, its 3 nearest Al (at first 2.97 to 3.04 Å away) move about 0.05 Å inwards, and its 3 nearest Sb (at first 3.04 to 3.10 Å away) move about 0.1 Å inwards. At a charge of +3, with one unpaired electron and 54% of the atoms' spin on four Ti, its 4 nearest Pd (at first 2.55 to 2.71 Å away) move about 0.05 Å inwards, its 3 nearest Al (at first 2.97 to 3.04 Å away) move about 0.1 Å outwards, and its 3 nearest Sb (at first 3.04 to 3.10 Å away) move by under 0.05 Å on average.", "At a charge of +3 a carrier has a wide orbital, which in so small a cell gains up to 0.12 eV too much by exchange with itself, so it may be bound that much less.", "This method has missed carriers that trap themselves on low-spin Co in its oxides, so it may miss one on Pd here, and a level near a band edge may in truth be deeper. That near the valence-band top, and at so high a charge, (+3/+2) and (+2/+1) may not lie in the gap at all, given the error of the correction for the cell's size. That near the conduction-band bottom, and at so high a charge, (−1/−3) and (−3/−4) may not lie in the gap at all, given the error of the correction for the cell's size.", "In r²SCAN another spin lay about as low at a charge of +2, +1, 0, −1 and −2. The hybrid wasn't run with that spin, so such a charge may be more stable than it seems here."], "on_the_method": {"known_error": "This sort of defect wasn't checked systematically, but donors' levels deeper than 0.1 eV were 0.3 eV from measured ones on average, and anion vacancies' 0.5 eV."}}, "run_times": {"this_property": ["Our DFT code, r²SCAN single point (12 atoms, 75 k-points): 6 s on 4 vCPUs (AMD EPYC).", "Our DFT code, HSE06 single point with band energies (12 atoms, 75 k-points, bands at 2 k-points): 3.9 min on 16 vCPUs (Intel Xeon).", "Our DFT code, r²SCAN single point with band energies (12 atoms, 75 k-points, bands at 4 k-points): 15 s on 4 vCPUs (Intel Xeon).", "Our DFT code, r²SCAN DFPT Γ-point phonons, permittivity and Born charges with their ground state (12 atoms, 200 k-points, further k-points of its own for the field's response): 2.5 min on 16 vCPUs (Intel Xeon).", "pydefect, finite-size charge corrections, 40 runs: 1 to 3 s each on 4 vCPUs, summing to 83 s.", "Its runs, timed or not, include those on the perfect crystal, and the semilocal search for the defect's structures."]}}